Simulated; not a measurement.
{"formula": "Sr2AsN2", "space_group": "C2/m", "property": "band gap", "method": {"name": "HSE06, without phonons or spin–orbit coupling", "program": "dft", "known_error": "We have no test on such magnets, and in our tests on 44 magnetic insulators of 3d metals HSE06 missed the measured gap by 0.7 eV on average."}, "notes": ["Whether the gap is direct is judged in the zone of the magnetic cell, which is twice as large as the crystal's primitive cell and folds its bands.", "The remaining notes are on the crystal's structure and ground state.", "r²SCAN can choose the wrong magnetic order, or give one to a crystal that really has none."], "structure": {"cell": {"a": 8.096, "b": 4.513, "c": 6.971, "beta": 114.45}, "sites": [["Sr", "4i", 0.2434, 0, 0.7512], ["As", "2a", 0, 0, 0], ["N", "4i", 0.4361, 0, 0.5208]], "relaxed_in": "r²SCAN", "starting_structure": "a calculated one from the Alexandria database"}, "values": {"band_gap_eV": 0.82, "gap_type": "indirect", "least_direct_gap_eV": 1.1, "sizes_of_the_largest_moments_within_atomic_spheres_μB": {"N": 0.15}}, "ground_state": {"method": "r²SCAN", "program": "dft", "energy_above_hull_meV_per_atom": 84, "band_gap_eV": 0.08, "magnetic_order": "antiferromagnetic"}, "run_times": {"this_property": ["HSE06 single point with band energies, 2 runs (10 atoms, 36 k-points, spin-polarised): 28 s (bands at 9 k-points) and 33 s (bands at 14 k-points) on 16 vCPUs (AMD EPYC)."]}}